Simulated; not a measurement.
{"fragment": "CHNHC", "formula": "C2H2N", "face": "Ni(111)", "about": "Part of a network of reactions for the thermal atomic layer deposition of Ni on itself. The slab was cut from the crystal at rev-vdW-DF2's lattice (a = 3.497 Å), and is 6.1 Å thick, with its lowest 50% of atoms held. It's a magnet in rev-vdW-DF2, with up to 0.7 μB on an atom, and the learned potentials that proposed its structures take no spin. In rev-vdW-DF2's tests of this slab with Cl, CO and an adatom, a finer k-mesh than the energies' moved an energy of adsorption by up to 0.01 eV (0.8%), a wider cell (where the site was the same) by 0.007 eV (0.4%), and more held layers by 0.01 eV (0.6%), where the percentages are of those energies' mean size. r²SCAN+rVV10 makes the clean slab a stronger magnet than rev-vdW-DF2 does (0.81 μB an atom against 0.65), and can stand apart on it: counted from CH₄ and H₂, it puts a C atom 0.48 eV higher, against at most 0.13 on the pure metals without spin.", "method": "Plane-wave PAW DFT. rev-vdW-DF2 made the structures and vibrations, from starts that learned potentials proposed, and r²SCAN+rVV10, optB88-vdW and RPBE are single points on those structures. optB88-vdW is close kin to rev-vdW-DF2, so their agreement shows little, and RPBE has no dispersion, so it binds large fragments too weakly. A star marks what is adsorbed. Each fragment is alone in its cell on a clean face, where a film that grows is crowded and rough. Energies are electronic, with no zero-point energy unless they say so. The slab is Ni64, with its lowest 32 atoms held, in a cell of 0.85 nm² by 22.5 Å, with a dipole correction. Its k-mesh is 2×2 shifted for structures and 3×3 shifted for energies, which are extrapolated from a Gaussian smearing of 0.2 eV. Each energy had a search for lower electronic states. rev-vdW-DF2's also tested for a magnet, and the other methods have spin only where it found one. Free molecules and solids were relaxed in rev-vdW-DF2 too, in cells and meshes of their own, and each method has one cutoff for them and the slab. Atoms count as bonded within 1.22 times the sum of their covalent radii plus 0.1 Å, and hollows of different stacking aren't told apart. Wavenumbers are with the slab held still, so by the reduced mass the stretch of a bond to one of its atoms is too low, by up to about half where that atom is much the lighter.", "search": "The learned potential PET-MAD relaxed 112 starts, which were made by docking it at random sites. It then tried 64 changes to the lowest. Another learned potential relaxed 144 more starts. DFT relaxed 5 of the proposed structures.", "known_errors": ["Against 9 binding energies of H, O and small molecules on Ru, Rh and Ir, derived from measurements, the mean absolute error was 0.33 eV (29% of the mean size) in rev-vdW-DF2, 0.49 (43%) in r²SCAN+rVV10, 0.33 (29%) in optB88-vdW and 0.29 (25%) in RPBE. In rev-vdW-DF2, all of them were too strong. RPBE's error is mostly that of NH₃ and two alkanes, which it binds too weakly or not at all. In rev-vdW-DF2, 7 differences between them of over 0.2 eV (0.61 on average) were 25% off, and 100% had the right sign. So rev-vdW-DF2 missed our pass mark (0.2 eV and 25%, with differences under 50% off and 85% right in sign). Trends between faces are barely tested. No measured case had a halogen, a precursor or a large ligand, or was on Mo or a compound.", "A random 75 early fragments were searched again, about three times as hard and from another seed. In rev-vdW-DF2 that found a state over 0.1 eV lower (3% of a mean formation energy) in 6 of them, by at most 0.8 eV. The larger ones among them had had about 50 to 65 starts on PET-MAD, where later ones have 112."], "first_starts_that_became_something_else_on_PET-MAD": {"CNH* + CH*": 3, "CCHNH*": 1, "CHCNH*": 1, "CHNC* + H*": 1}, "formation_energy_eV": {"reaction": "2 CH4(g) + NH3(g) → CHNHC* + 4.5 H2(g)", "rev-vdW-DF2": 3.41, "r²SCAN+rVV10": 3.95, "optB88-vdW": 3.48, "RPBE": 4.65, "range": "1.24 eV, 32% of their mean size (0.54 eV without RPBE)", "signs": "agree"}, "in_rev-vdW-DF2": {"bonded": "C to 3 Ni (×2); N to 1 Ni", "bonds_to_the_slab_Å": {"C1–Ni(s)": [1.82, 1.84, 1.92], "N2–Ni(s)": [2.2], "C4–Ni(s)": [1.89, 2.11, 2.23]}, "own_bonds_Å": {"C1–N2": 1.39, "N2–H3": 1.03, "N2–C4": 1.42, "C4–H5": 1.1}, "bader_charge_e": -0.58, "bader_charges_e": {"C1": -0.02, "N2": -1.07, "H3": 0.41, "C4": 0.04, "H5": 0.06}, "work_function_eV": {"clean": 5.33, "with_it": 4.46}, "d_band_centre_of_the_bonded_atoms_when_clean_eV": -1.46, "moment_of_the_cell_μB": {"clean": 41.45, "with_it": 38.87}, "largest_move_of_a_slab_atom_Å": 0.18, "wavenumbers_cm-1": "140 212 254 389 451 479 562 646 656 969 1067 1197 1357 2940 3329", "poses_and_their_eV_above_it_on_the_structures_mesh": [["C to 3 Ni (×2); N to 1 Ni", 0.0], ["C to 3 Ni; C to 1 Ni", 0.06], ["C to 3 Ni (×2); N to 1 Ni", 0.07], ["C to 3 Ni; C to 1 Ni", 0.1], ["C to 3 Ni (×2)", 0.34]], "structure_Å": "C1 0.00 0.00 1.18; N2 0.40 -1.01 2.05; H3 -0.14 -1.21 2.90; C4 1.32 -1.97 1.54; H5 1.58 -2.69 2.33; Ni(s) -1.35 0.75 0.18; Ni(s) -0.19 -1.47 -0.03; Ni(s) 1.16 0.79 0.02; Ni(s) 1.12 -3.50 0.11; Ni(s) 2.40 -1.41 0.10"}, "run_times": ["a search for a fragment's poses with the learned potential PET-MAD (69 atoms): 494 s on 16 vCPUs (AMD EPYC).", "relaxations with a learned potential, and not DFT (69 atoms): 20 s on one shared H100.", "rev-vdW-DF2 relaxation of a slab, 6 runs (64 to 69 atoms): 78 to 443 s each on 16 vCPUs (AMD EPYC, Intel Xeon).", "rev-vdW-DF2 single point on a slab, with a search for lower electronic states, 4 runs (64 to 69 atoms): 145 to 397 s each on 16 vCPUs (AMD EPYC, Intel Xeon).", "r²SCAN+rVV10 single point on a slab, with a search for lower electronic states, 2 runs (64 to 69 atoms): 550 to 612 s each on 16 vCPUs (Intel Xeon).", "optB88-vdW single point on a slab, with a search for lower electronic states, 2 runs (64 to 69 atoms): 147 to 158 s each on 16 vCPUs (AMD EPYC).", "RPBE single point on a slab, with a search for lower electronic states, 2 runs (64 to 69 atoms): 236 to 316 s each on 16 vCPUs (Intel Xeon).", "rev-vdW-DF2 force constants of an adsorbate by finite differences in the DFT code (69 atoms): 1,261 s on 16 vCPUs (Intel Xeon)."]}